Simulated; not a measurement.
{"formula": "Sc2ZrFe", "space_group": "Imm2", "property": "relaxed structure and formation energy", "method": {"name": "r²SCAN", "program": "dft", "known_error": "On magnetic metals in our tests, it missed measured formation enthalpies by 0.08 eV per atom and volumes by 2% on average. Its competing phases and elements may have used any of our builds. Put on one zero, their energies agreed within 0.13 meV per atom in nine of ten, but about one magnetic run in fifty ended in another state."}, "notes": ["A learned potential took the relaxation's first steps, and DFT finished it. No distortion of lower symmetry was looked for, except any that an order of spins or orbitals brings, so the crystal may be unstable against one.", "The hull is built from a list of measured and predicted phases of these elements, in the same method. Most of those were relaxed by a learned potential and then loosely by DFT, which in a few left the potential's cell as it was.", "In our tests the cohesive energies of 22 transition metals missed by 0.4 eV per atom on average, and a compound carries its elements' errors in proportion.", "The states at the Fermi level are averaged over about 0.1 eV.", "A label such as Sc1 counts that element's sites, in the structure's order.", "The formation energy is relative to hcp Sc (ferromagnetic in r²SCAN, unlike the real metal; the moments lower that metal by about 40 meV per Sc atom), ω-Zr (lower in r²SCAN than its usual form) and ferromagnetic bcc Fe.", "r²SCAN puts the magnetic metals Cr, Fe and Co too low in energy beside many of their compounds, so one that has been made can seem unstable, most of all where that element is among its competing phases. In our tests, the formation energies of CoSb, Co₂P, Zr₂Co, HfCo₂, FeGe, FeSi and Cr₃Si lay about 0.1 to 0.2 eV per atom above measured ones, but those of Pt's alloys with Cr or Fe (CrPt₃, FePt, FePt₃ and Fe₃Pt) lay about as far below.", "r²SCAN can give a metal moments that are too large, or that the real one lacks, and can choose the wrong order."], "values": {"formation_energy_eV_per_atom": 0.04, "energy_above_hull_meV_per_atom": 123, "cohesive_energy_eV_per_atom": 4.56, "band_gap_eV": 0.0, "states_at_fermi_level_per_eV_per_atom": 0.96, "unenhanced_sommerfeld_coefficient_mJ_per_K2_per_mol_of_atoms": 2.27, "density_g_per_cm3": 4.93, "volume_Å3_per_atom": 19.96, "magnetic_order": "antiferromagnetic", "kind_of_order_is_decided_in_this_method": true, "net_moment_μB_per_formula_unit": 0.0, "dimensions_of_bonding": 3, "is_polar": true, "nearest_neighbours_Å": {"Zr–Fe": 2.53, "Sc–Fe": 2.64}, "neighbours": {"Sc1": "2 Fe at 2.64 Å (78° apart), 4 Zr at 3.11 Å and 6 Sc (2 at 3.16, 2 at 3.33 and 2 at 3.34 Å)", "Sc2": "4 Fe at 2.97 Å, 4 Zr (2 at 3.15 and 2 at 3.35 Å) and 6 Sc (2 at 3.16, 2 at 3.33 and 2 at 3.34 Å)", "Zr": "2 Fe at 2.53 Å (82° apart), 8 Sc (4 at 3.11, 2 at 3.15 and 2 at 3.35 Å) and 2 Zr at 3.33 Å [anticuboctahedron]", "Fe": "2 Zr at 2.53 Å and 6 Sc (2 at 2.64 and 4 at 2.97 Å)"}, "shortest_distances_of_other_pairs_Å": {"Fe–Fe": 3.33}, "lowest_mixture_of_other_formulas": [{"formula": "Sc", "share_of_atoms": 0.414}, {"formula": "ScZrFe4", "space_group": "F-43m", "share_of_atoms": 0.375, "formation_energy_eV_per_atom": -0.211, "structure_is_from": "the Materials Project"}, {"formula": "ScZr8", "space_group": "P6/mmm", "share_of_atoms": 0.211, "formation_energy_eV_per_atom": -0.02, "structure_is_by_analogy": true}], "energy_above_that_mixture_meV_per_atom": 123}, "structure": {"cell": {"a": 3.331, "b": 4.915, "c": 9.756}, "sites": [["Sc", "2a", 0, 0, 0], ["Sc", "2b", 0, 0.5, 0.2033], ["Zr", "2a", 0, 0, 0.4053], ["Fe", "2b", 0, 0.5, 0.7099]], "relaxed_in": "r²SCAN", "before_relaxation": {"source": "a calculated one from the Alexandria database", "space_group": "Imm2", "cell": {"a": 3.289, "b": 4.916, "c": 9.73}, "sites": [["Sc", "2a", 0, 0, 0], ["Sc", "2b", 0, 0.5, 0.2015], ["Zr", "2a", 0, 0, 0.4025], ["Fe", "2b", 0, 0.5, 0.7069]]}}, "notes_on_the_results": {"notes": ["Another structure of this formula, one from Alexandria in space group Cmcm, lies 27 meV per atom below the crystal. That structure has a formation energy of 0.013 eV per atom and 20.5 Å³ per atom, and is listed with 8 atoms in its primitive cell. On its own mesh of k-points, that structure's gap is zero in r²SCAN."]}, "run_times": {"relaxation_and_ground_state": ["The learned potential PET-OMat, first guess at the structure, which DFT may not use (4 atoms): 8 s on 4 vCPUs (AMD EPYC).", "r²SCAN single point, 7 runs: from 10 s (4 atoms, 540 k-points, light settings) to 34 s (8 atoms, 270 k-points, spin-polarised, light settings) on 4 vCPUs (Intel Xeon), summing to 2.8 min.", "r²SCAN single point, 10 runs (spin-polarised): from 10 s (8 atoms, 288 k-points, light settings) to 76 s (16 atoms, 140 k-points, light settings) on 16 vCPUs, summing to 5.5 min.", "r²SCAN relaxation, 6 runs (spin-polarised): from 16 s (4 atoms, 480 k-points, 6 steps) to 62 s (4 atoms, 2,880 k-points, 5 steps) on 16 vCPUs, summing to 3.6 min.", "r²SCAN single point, 3 runs (4 atoms, spin-polarised, light settings): from 52 s (480 k-points) to 62 s (576 k-points) on 4 vCPUs (Intel Xeon), summing to 2.9 min.", "r²SCAN single point with band energies (8 atoms, 1,440 k-points, bands at 255 k-points, spin-polarised): 63 s on 16 vCPUs (Intel Xeon).", "Together these used 3.1 vCPU-hours."]}}